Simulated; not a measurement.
{"formula": "SrHg2O2Cl2", "space_group": "P2_1/c", "property": "lattice thermal conductivity", "of": {"temperature_K": 600}, "method": {"name": "the phonons' Boltzmann equation with three-phonon, four-phonon and isotope scattering, and wave-like tunnelling between branches, on forces from r²SCAN", "program": "The DFT code, phono3py 4.13 and FourPhonon 1.3, with our own scripts for the force constants", "known_error": "In our test of r²SCAN near 300 K on 7 crystals with such strongly damped phonons, it was typically a factor of 1.4 from the measured value, and mostly too low."}, "notes": ["The crystal is taken as perfectly ordered, and any mixing of its elements on one kind of site, as in a solid solution, would usually lower the conductivity, and greatly if their masses differ widely.", "The conductivity is a mean over directions, for the perfect lattice as it is at 0 K, whether or not that survives to this temperature.", "The force constants were fitted to the forces in 70 randomly displaced supercells, with Born charges found by perturbation theory with r²SCAN.", "The strongest bonds set the cubic forces' share, which says little of a loosely held atom.", "The carriers' medians are weighted by the heat that each mode carries, and that of the free path needn't be the product of the other two. These medians follow whichever modes still carry the heat, so more scattering can raise them.", "Branches are counted from the lowest at each wavevector.", "The phonons' mesh has 175 wavevectors, and a listed mode's share of the heat is that of all its equivalent wavevectors together. The modes nearest Γ also stand for the longer waves that the mesh misses, so their shares, and those of the lowest frequencies, depend on the mesh. The four-phonon rates are sampled at random, so the lifetime and share of a mode that is scattered mostly that way can be far off.", "Tunnelling between branches is in the conductivity, and is left out of the shares of the heat and of the medians.", "An element's sites are numbered in the order in which the structure lists them.", "Wavevectors q are in the reciprocal axes of the conventional cell.", "The values leave out spin–orbit coupling.", "The remaining notes are on the crystal's structure and ground state.", "The gap in r²SCAN is typically 20 to 30% too narrow, by our tests."], "caution": "Some of these results are doubtful; see the notes after them.", "structure": {"cell": {"a": 8.297, "b": 7.103, "c": 11.597, "beta": 122.32}, "sites": [["Sr", "4e", 0.1523, 0.1236, 0.3752], ["Hg", "4e", 0.233, 0.5629, 0.6051], ["Hg", "4e", 0.397, 0.6696, 0.3658], ["O", "4e", 0.1522, 0.6827, 0.7288], ["O", "4e", 0.3266, 0.0767, 0.9972], ["Cl", "4e", 0.0924, 0.1777, 0.6273], ["Cl", "4e", 0.4572, 0.6024, 0.1137]], "relaxed_in": "r²SCAN", "starting_structure": "a calculated one from the Materials Project"}, "values": {"conductivity_W_per_m_K": 0.64, "conductivity_by_axis_W_per_m_K": {"a": 0.68, "b": 0.66, "c": 0.62}, "principal_conductivities_W_per_m_K": [0.57, 0.66, 0.69], "isotopically_pure_conductivity_W_per_m_K": 0.64, "conductivity_in_100_nm_grains_W_per_m_K": 0.58, "conductivity_by_axis_within_one_100_nm_grain_W_per_m_K": {"a": 0.63, "b": 0.59, "c": 0.56}, "frequency_below_which_heat_is_carried_in_100_nm_grains_cm-1": {"50%": 28, "90%": 101}, "percent_of_heat_by_the_lowest_three_branches_in_100_nm_grains": 72, "lattice_thermal_diffusivity_mm2_per_s": 0.33, "isochoric_heat_capacity_MJ_per_m3_K": 1.95, "heat_carriers": {"median_free_path_nm": 11, "median_speed_km_per_s": 1.5, "median_lifetime_ps": 6.8, "percent_of_heat_capacity_that_carries_half_the_heat": 0.56}, "frequency_below_which_heat_is_carried_cm-1": {"50%": 26, "90%": 90}, "percent_of_heat_by_frequency_cm-1": {"0 to 20": 33, "20 to 40": 46, "40 to 60": 9, "60 to 80": 2, "80 to 100": 3, "100 to 120": 2, "120 to 140": 1, "140 to 160": 1, "160 to 180": 0, "over 180": 5}, "percent_of_heat_by_branch": {"1": 30, "2": 26, "3": 20, "4": 3, "5": 2, "6": 1, "7 to 84": 17}, "modes_that_carry_the_most_heat": [{"branch": 3, "at": "q = (0, 1/7, 0)", "equivalent_wavevectors": 2, "frequency_cm-1": 21, "speed_km_per_s": 2.9, "lifetime_ps": 14, "percent_of_heat": 4.1}, {"branch": 3, "at": "q = (0, 0, 1/5)", "equivalent_wavevectors": 2, "frequency_cm-1": 20, "speed_km_per_s": 2.7, "lifetime_ps": 12, "percent_of_heat": 3.1}, {"branch": 3, "at": "q = (0, 1/7, 1/5)", "equivalent_wavevectors": 4, "frequency_cm-1": 29, "speed_km_per_s": 2.6, "lifetime_ps": 6.9, "percent_of_heat": 2.8}, {"branch": 3, "at": "q = (1/5, 0, −1/5)", "equivalent_wavevectors": 2, "frequency_cm-1": 26, "speed_km_per_s": 3.0, "lifetime_ps": 7.1, "percent_of_heat": 2.7}, {"branch": 1, "at": "q = (0, 1/7, 0)", "equivalent_wavevectors": 2, "frequency_cm-1": 12, "speed_km_per_s": 1.7, "lifetime_ps": 27, "percent_of_heat": 2.7}, {"branch": 1, "at": "q = (0, 1/7, 1/5)", "equivalent_wavevectors": 4, "frequency_cm-1": 14, "speed_km_per_s": 1.5, "lifetime_ps": 20, "percent_of_heat": 2.6}, {"branch": 1, "at": "q = (1/5, 1/7, −1/5)", "equivalent_wavevectors": 4, "frequency_cm-1": 16, "speed_km_per_s": 1.6, "lifetime_ps": 15, "percent_of_heat": 2.4}, {"branch": 2, "at": "q = (0, 0, 1/5)", "equivalent_wavevectors": 2, "frequency_cm-1": 12, "speed_km_per_s": 1.7, "lifetime_ps": 25, "percent_of_heat": 2.4}], "heat_capacity_weighted_anharmonic_linewidth_percent_of_frequency": 7.4, "cubic_forces_at_classical_thermal_displacements_percent_of_harmonic": 27, "four_phonon_percent_of_heat_carrying_phonons_scattering": 16, "tunnelling_percent_of_conductivity": 37}, "ground_state": {"method": "r²SCAN", "program": "dft", "energy_above_hull_meV_per_atom": 0, "magnetic_order": "none"}, "notes_on_the_results": {"notes": ["The direction of the lowest principal value lies 9° from the normal to a and b.", "The conductivity would be 13% higher without four-phonon scattering, and unchanged in the relaxation-time approximation.", "Our own correction for the longest sound waves, which phono3py's mesh samples poorly, gives 12% of the conductivity.", "The grains' walls are taken to scatter every phonon. The conductivity in grains includes 0.23 W/(m K) of tunnelling, which was calculated again with the walls' scattering added to the modes' widths. The values by axis within one grain include tunnelling.", "Tunnelling isn't calculated again for the mean values without four-phonon scattering and with one isotope of each element, but is held at 0.23 W/(m K).", "By the fitted force constants, the lowest optical mode at Γ is 40 cm⁻¹, with 80% of its kinetic energy on Hg (42% on Hg1 and 38% on Hg2) and 12% on Cl; and the lowest mode of the waves that double the cell, at q = (0, 0, 1/2), is 27 cm⁻¹, with 76% of its kinetic energy on Hg (41% on Hg2 and 36% on Hg1) and 11% on Sr. Under 40 cm⁻¹ the fit can be off by tens of cm⁻¹, and can hide a weak instability. A mode can be low because its atoms are heavy, so these shares needn't show which atom is held most loosely.", "At 600 K its phonons are strongly damped. Heat then also shifts their frequencies, which is left out, and can change the value by a third or more.", "A separate calculation of its harmonic spectrum, by frozen waves, found no imaginary mode at its own wavevectors."]}, "run_times": {"this_property": ["Drawing of randomly displaced supercells: 3 s on 4 vCPUs (AMD EPYC).", "r²SCAN single point, 74 runs: from 7 s (84 atoms, 2 k-points) to 2.1 min (140 atoms, 4 k-points) on 16 vCPUs, summing to 39 min.", "r²SCAN DFPT permittivity and Born charges with their ground state (28 atoms, 36 k-points, further k-points of its own for the field's response): 58 s on 16 vCPUs (AMD EPYC 9R45).", "phono3py and FourPhonon, phonon Boltzmann transport with three-phonon scattering and randomly sampled four-phonon processes, after a fit of force constants to given forces (28 atoms, 175 three-phonon q-points): 8.4 min on 16 vCPUs (AMD EPYC).", "Together these used 13 vCPU-hours."]}}